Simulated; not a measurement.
{"formula": "C17H14BrFO2S", "space_group": "P-1", "property": "refractive index and optical absorption", "method": {"name": "r²SCAN+rVV10 by independent particles, moved to HSE06's gap, without excitons, local fields, phonons or spin–orbit coupling", "program": "dft", "known_error": "In our tests on three crystals of molecules or rare-gas atoms the refractive index was 6 to 9% too high, partly because their relaxed cells are denser than the measured ones."}, "notes": ["Local fields, which are strong in a molecule or a molecular ion, would lower the index most along its bonds, and can halve the birefringence, though they hardly changed a carbonate's.", "The onsets rest on HSE06's gap, which is too narrow in such crystals, and leave out excitons, which lower a real edge and so take back much of that error, or reverse it. In our two tests, that gap lay 0.3 and 0.4 eV above the measured edge of absorption.", "Coordinates of k are in the reciprocal axes of the conventional cell.", "The remaining notes are on the crystal's structure and ground state.", "In a crystal of molecules, the gap in r²SCAN+rVV10 was typically 35 to 45% narrower than by G₀W₀ in our tests."], "values": {"refractive_index_at_long_wavelengths": 1.83, "electronic_permittivity": 3.34, "refractive_index_at_589_nm": 1.88, "refractive_index_at_589_nm_by_polarisation": {"at 30° from a": 1.75, "at 32° from c": 1.9, "at 10° from b": 1.98}, "birefringence_at_long_wavelengths": 0.208, "birefringence_at_589_nm": 0.235, "abbe_number": 21, "onset_of_direct_absorption_at_1_per_μm_eV": 4.35, "onset_above_band_gap_eV": 0.1, "onset_of_direct_absorption_at_10_per_μm_eV": 4.44, "direct_absorption_at_589_nm_per_μm": 0, "efficiency_of_an_ideal_solar_cell_0.5_μm_thick_by_direct_absorption_percent": 0.0}, "structure": {"cell": {"a": 7.416, "b": 8.271, "c": 12.86, "alpha": 72.12, "beta": 84.38, "gamma": 73.58}, "sites": [["C", "2i", 0.0592, 0.2844, 0.44], ["C", "2i", 0.0671, 0.413, 0.6537], ["C", "2i", 0.089, 0.446, 0.3823], ["C", "2i", 0.111, 0.0652, 0.2202], ["C", "2i", 0.1176, 0.7434, 0.5376], ["C", "2i", 0.1841, 0.0909, 0.1052], ["C", "2i", 0.211, 0.9575, 0.0558], ["C", "2i", 0.2281, 0.2484, 0.0443], ["C", "2i", 0.2469, 0.4373, 0.6328], ["C", "2i", 0.2727, 0.6014, 0.575], ["C", "2i", 0.276, 0.9911, 0.9492], ["C", "2i", 0.2984, 0.2829, 0.9375], ["C", "2i", 0.3189, 0.148, 0.8891], ["C", "2i", 0.3489, 0.4502, 0.8784], ["C", "2i", 0.372, 0.9575, 0.7879], ["C", "2i", 0.3812, 0.1225, 0.7835], ["C", "2i", 0.4113, 0.8592, 0.7065], ["H", "2i", 0.0192, 0.8335, 0.7763], ["H", "2i", 0.0475, 0.2845, 0.6979], ["H", "2i", 0.0868, 0.9351, 0.2538], ["H", "2i", 0.1343, 0.8718, 0.4908], ["H", "2i", 0.1824, 0.8326, 0.0998], ["H", "2i", 0.2108, 0.0769, 0.273], ["H", "2i", 0.2295, 0.4637, 0.3672], ["H", "2i", 0.223, 0.5551, 0.8451], ["H", "2i", 0.2809, 0.8465, 0.6811], ["H", "2i", 0.4136, 0.6181, 0.5599], ["H", "2i", 0.4119, 0.4955, 0.9334], ["H", "2i", 0.4475, 0.4328, 0.8116], ["H", "2i", 0.4796, 0.9275, 0.6343], ["H", "2i", 0.499, 0.2734, 0.2587], ["O", "2i", 0.3081, 0.8761, 0.8875], ["O", "2i", 0.3929, 0.6704, 0.316], ["S", "2i", 0.4558, 0.2565, 0.6628], ["Br", "2i", 0.1847, 0.4306, 0.1134], ["F", "2i", 0.2107, 0.147, 0.478]], "relaxed_in": "r²SCAN+rVV10", "starting_structure": "a measured one from the Crystallography Open Database"}, "ground_state": {"method": "r²SCAN+rVV10", "program": "dft", "energy_above_hull_meV_per_atom": 232, "magnetic_order": "none"}, "notes_on_the_results": {"notes": ["Every transition is moved up by 0.74 eV, which makes the least direct gap 4.31 eV, as in HSE06. The band gap in HSE06 is 4.25 eV, and without phonons nothing is absorbed between the two.", "The transition across r²SCAN+rVV10's least direct gap, at the zone-boundary point k = (0.5, 0, 0.5), is forbidden or nearly so: its Kane energy 2|p|²/m is under 0.01 eV. The first transition at that point whose mean Kane energy is 1 eV or more lies 0.68 eV higher.", "Some polarisation reaches 1 per μm at 4.33 eV, and at 4.42 eV all of them do, a spread of 0.09 eV. The first polarisation lies nearly perpendicular to the ac plane and the last at 12° from a, 80° apart.", "Up to 11 eV, the mean ε₂, smoothed by 0.1 eV, has peaks of 4.4 at 4.8 eV, 4.8 at 5.7 eV and 1.5 at 7.6 eV.", "The remaining notes are on the crystal's structure and ground state.", "Its volume ends 5% smaller than in the measured structure from which it began. The calculation leaves out thermal and zero-point expansion."]}, "run_times": {"this_property": ["HSE06 single point with band energies (72 atoms, 12 k-points, bands at 7 k-points): 56 s on 32 vCPUs (Intel Xeon).", "r²SCAN+rVV10 single point with independent-particle optics (72 atoms, 24 k-points, 288 bands, k·p interpolation between the k-points): 83 s on 16 vCPUs (Intel Xeon).", "r²SCAN+rVV10 single point with independent-particle optics (72 atoms, 24 k-points, 1 k-point for the optics, 109 empty bands): 54 s on 16 vCPUs (Intel Xeon).", "Together these used 66 vCPU-minutes."]}}